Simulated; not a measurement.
{"title": "On bare α-Al₂O₃(0001), Hacnac hands one acnac to one Al atom, while the rest of it bonds to an O atom", "sort": "barrier of a ligand's transfer to an oxide", "process": "A model of a step in thermal atomic layer etching. Materials and reagents are varied systematically, so this pair needn't be a known or workable etch.", "equation": "O* + Hacnac → O–H* + acnac*", "notation": "A star marks what is bound to the surface. Each gas is the one written molecule, though some would condense or form dimers, as those of Al and Ga do strongly. acnac is 4-iminopent-2-en-2-olate.", "surface": "bare α-Al₂O₃(0001). The reacting atom is one of the top Al atoms, chosen for its low coordination. It starts with 3 O as neighbours. Only paths that hand the ligand to that atom were searched.", "series": [{"series": "On oxides, Hacnac hands one acnac to a metal atom, while the rest of it bonds to an O atom", "what_changes": "the surface", "here": "bare α-Al₂O₃(0001)"}, {"series": "On bare α-Al₂O₃(0001), HL hands one L to one Al atom, while the rest of it bonds to an O atom", "what_changes": "the ligand L", "here": "acnac"}], "method": {"slab": "The slab was cut from the bulk crystal, with 4 Al–O₃–Al layers, of which the lowest is held. Its back is bare and relaxed. For this record DFT relaxed all but the 35 held atoms of the slab's 140 (Al₅₆O₈₄), in a periodic cell of 12.58 by 12.58 Å at 120° (1.37 nm²) that is 25 Å high.", "dft": "Plane-wave PAW DFT, with a cutoff of 540 eV (around which the plane waves fade out), the Γ point alone, Gaussian smearing of 0.02 eV and a dipole correction. Each gas is one molecule in a box, at the same cutoff. Structures were converged on r²SCAN+rVV10's own forces, to 0.03 eV/Å unless a doubt says otherwise, by our optimiser, in which a learned potential only chooses the next point. Each energy is then a single point with a search for lower electronic states, magnetic ones included. The values in HSE06-D3(BJ), rev-vdW-DF2, RPBE and ωB97M-V are such single points on r²SCAN+rVV10's structures, and not those methods' own minima or saddles. RPBE has no dispersion term, so can put a state that dispersion binds, as it does a large adsorbed molecule, far too high.", "search": "Paths were searched with the potential PET-MAD (PET-MAD-S 1.6, learned from r²SCAN without spin), with D3(BJ) added. From 16 choices of reacting atoms it relaxed 221 poses with the bonds half made, tried to climb from 32 of them to saddles, and drove the bonds from 20 other starts, and found 41 paths, repeats included. The choices were of these sorts: H goes to a bridging O of the same Al atom; H goes to a bridging O that isn't bonded to that Al atom. 7 of the lowest paths were then tried in DFT. The record gives one that runs downhill from the gas if there is one, and otherwise the lowest, preferring those without side reactions. Each saddle has a negative curvature in DFT, and was followed down on both sides. A lower path, or another reaction altogether, may exist. Any barrier between the gas and the path's start wasn't searched for in DFT.", "zero_point_terms": "They are harmonic, from the vibrations of 12 atoms at and around the reacting bonds, with all the others held. None is given for a value whose free molecule isn't wholly among those atoms.", "warnings": "The optimiser's points go through the program's interface for dynamics, which can warn of a trajectory's energy whenever the search jumps to an unrelated structure. A real change of electronic state at a given structure shows against its single point, and is then listed as a doubt."}, "known_errors": ["This sort of step hasn't been checked against measurements on surfaces.", "A search with twice the effort and another seed led DFT to a highest saddle or a product over 0.1 eV lower in 8 of 28 repeated cases (by up to 1.19 eV), and to another sort of outcome in 3. On bare oxides alone, it found a lower one in 4 of 7. A finer k-mesh changed 14 cases' energies by 0.003 eV on average (0.4% of their mean size), and by at most 0.01.", "Molecules and crystals passed our check of the changes between like cases, against measured or tabulated enthalpies, which include the vibrations that these energies lack. r²SCAN+rVV10's mean errors, with their shares of the enthalpies' mean size, were 0.17 eV (5%) for 19 sublimations of halides, 0.10 eV (9%) for 13 gaseous dimers and adducts, 0.31 eV (33%) for 9 gas reactions that each exchange two to four F for Cl (half of it from InF₃ alone) and 0.33 eV (35%) for 4 reactions that form gaseous acetylacetonates. In the first two groups its values mostly lie above the enthalpies. On r²SCAN+rVV10's structures the four shares were 4, 8, 50 and 52% in HSE06-D3(BJ); 11, 10, 39 and 46% in rev-vdW-DF2; 43, 42, 41 and 53% in RPBE; 4, 5, 35 and 24% in ωB97M-V.", "Energies are electronic ones, extrapolated to no smearing, with no zero-point, thermal or entropy terms and no spin–orbit coupling. They hold for this slab and coverage, and the slab's size wasn't varied for this case."], "reacting_bonds": {"site_and_mechanism": "H goes to a bridging O of the same Al atom", "bonds_to_form": ["O142–Al139", "H141–O126"], "bonds_to_break": ["H141–N148"], "bonds_free_to_break_or_stay": ["O126–Al139"]}, "outcome": "One saddle was found on the path.", "values": [{"quantity": "barrier", "definition": "The energy of the saddle less that of the adsorbed complex. The path itself starts 0.09 eV above the latter, and no barrier between those two was calculated.", "eV": {"r²SCAN+rVV10": 0.42, "HSE06-D3(BJ)": 0.53, "rev-vdW-DF2": 0.41, "RPBE": 0.65, "ωB97M-V": 0.5}, "agreement": "The slab's 4 methods with dispersion span 0.12 eV, or 29% of r²SCAN+rVV10's value.", "zero_point_term_to_add_eV": {"r²SCAN+rVV10": -0.16}}, {"quantity": "saddle's energy from the gas", "definition": "The energy of the saddle less that of the reactants apart. It's negative where the saddle lies below the gas's level.", "eV": {"r²SCAN+rVV10": -2.13, "HSE06-D3(BJ)": -2.16, "rev-vdW-DF2": -1.87, "RPBE": -0.51, "ωB97M-V": -2.04}, "agreement": "The slab's 4 methods with dispersion agree on the sign, and span 0.29 eV, or 14% of r²SCAN+rVV10's value. RPBE, without dispersion, has the same sign as r²SCAN+rVV10."}, {"quantity": "reverse barrier", "definition": "The energy of the saddle less that of the path's end.", "eV": {"r²SCAN+rVV10": 0.8, "HSE06-D3(BJ)": 0.8, "rev-vdW-DF2": 0.79, "RPBE": 0.99, "ωB97M-V": 0.9}, "agreement": "The slab's 4 methods with dispersion span 0.11 eV, or 14% of r²SCAN+rVV10's value.", "zero_point_term_to_add_eV": {"r²SCAN+rVV10": -0.14}}, {"quantity": "adsorption energy", "definition": "The energy of the adsorbed complex less that of the reactants apart. It's negative where the gas binds, before it reacts. Only places near the reacting sites were searched.", "eV": {"r²SCAN+rVV10": -2.55, "HSE06-D3(BJ)": -2.68, "rev-vdW-DF2": -2.28, "RPBE": -1.15, "ωB97M-V": -2.55}, "agreement": "The slab's 4 methods with dispersion agree on the sign, and span 0.40 eV, or 16% of r²SCAN+rVV10's value. RPBE, without dispersion, has the same sign as r²SCAN+rVV10."}, {"quantity": "reaction energy", "definition": "The energy of the path's end less that of the reactants apart. It's negative where the step releases energy. The product is the minimum in which this path ends, and may not be the lowest.", "eV": {"r²SCAN+rVV10": -2.93, "HSE06-D3(BJ)": -2.96, "rev-vdW-DF2": -2.65, "RPBE": -1.5, "ωB97M-V": -2.94}, "agreement": "The slab's 4 methods with dispersion agree on the sign, and span 0.31 eV, or 11% of r²SCAN+rVV10's value. RPBE, without dispersion, has the same sign as r²SCAN+rVV10."}, {"quantity": "reaction energy once the surface has settled", "definition": "The same equation's energy, with the surface after in the lowest form that a separate search found for the ligand on that atom. It was relaxed by DFT, at a cutoff of 570 eV throughout, and no path to it was calculated. This record's doubts don't cover that form. The surface's own O may have changed sites or bonds in it.", "eV": {"r²SCAN+rVV10": -3.15, "rev-vdW-DF2": -2.78, "RPBE": -1.54, "HSE06-D3(BJ)": -3.21, "ωB97M-V": -3.14}, "agreement": "The slab's 4 methods with dispersion agree on the sign, and span 0.43 eV, or 14% of r²SCAN+rVV10's value. RPBE, without dispersion, has the same sign as r²SCAN+rVV10."}], "rate_constants": {"about": "log₁₀ of rates in s⁻¹ over one saddle at one site, by harmonic transition-state theory. Each takes its method's energies, and r²SCAN+rVV10's quantum vibrations of the atoms that the zero-point terms cover, with those under 50 cm⁻¹ raised to that. The spread is that of the methods with dispersion. It isn't the whole error, since tunnelling, other paths, anharmonic motion and the other atoms' entropy are left out. None is given where a barrier is too low for the theory, or from a molecule that the method binds by under 3kT. They haven't been checked against measurements, and aren't rates of growth or etching.", "tables": [{"of": "From the adsorbed complex over the saddle. The molecule can desorb instead, so this doesn't rank gases by how readily they react.", "rates": [{"celsius": 150, "log10_per_second": {"r²SCAN+rVV10": 9.6, "HSE06-D3(BJ)": 8.3, "rev-vdW-DF2": 9.6, "RPBE": 6.9, "ωB97M-V": 8.6}, "spread_in_decades": 1.3}, {"celsius": 250, "log10_per_second": {"r²SCAN+rVV10": 10.2, "HSE06-D3(BJ)": 9.2, "rev-vdW-DF2": 10.3, "RPBE": 8.0, "ωB97M-V": 9.4}, "spread_in_decades": 1.1}, {"celsius": 350, "log10_per_second": {"r²SCAN+rVV10": 10.7, "HSE06-D3(BJ)": 9.8, "rev-vdW-DF2": 10.7, "RPBE": 8.8, "ωB97M-V": 10.0}, "spread_in_decades": 0.9}]}, {"of": "Backwards from the path's end over the saddle.", "rates": [{"celsius": 150, "log10_per_second": {"r²SCAN+rVV10": 4.8, "HSE06-D3(BJ)": 4.9, "rev-vdW-DF2": 5.0, "RPBE": 2.6, "ωB97M-V": 3.7}, "spread_in_decades": 1.3}, {"celsius": 250, "log10_per_second": {"r²SCAN+rVV10": 6.4, "HSE06-D3(BJ)": 6.4, "rev-vdW-DF2": 6.6, "RPBE": 4.6, "ωB97M-V": 5.5}, "spread_in_decades": 1.1}, {"celsius": 350, "log10_per_second": {"r²SCAN+rVV10": 7.4, "HSE06-D3(BJ)": 7.5, "rev-vdW-DF2": 7.6, "RPBE": 5.9, "ωB97M-V": 6.7}, "spread_in_decades": 0.9}]}]}, "states": {"about": "All of these are r²SCAN+rVV10's, unless a key names another method. An atom's number is its place in the cell, and a bonded neighbour is any atom within about 1.3 times the sum of the covalent radii, which at a saddle can be a mere contact. Energies count from the surface before the step, with any arriving gas far away. An imaginary wavenumber is from DFT's curvature along a direction that the optimiser's model gave, so its size is a lower limit. Stiff vibrations are the harmonic ones above 1300 cm⁻¹, of the atoms around the reacting bonds alone. A slab's gap and edges are those of the whole thin slab at its k-points, surface states and underside included, so they aren't the material's own. Where a molecule has no bound empty level, its LUMO is a state of its box. The dipole is the whole cell's, and is positive where its positive end is on top.", "in_order": [{"state": "the surface before the step", "is": "a minimum", "lengths_Å": {"O126–Al139": 1.69}, "bonded_neighbours_Å": {"O126": "Al139 1.69, Al112 1.80, Al105 1.89", "Al139": "O126 1.69, O130 1.69, O118 1.69"}, "bader_charges_e": {"O126": -1.71, "Al139": 2.55}, "gap_eV": {"r²SCAN+rVV10": 5.37, "HSE06-D3(BJ)": 6.18}, "band_edges_from_the_vacuum_eV": {"r²SCAN+rVV10": {"highest_filled": -6.65, "lowest_empty": -1.28}, "HSE06-D3(BJ)": {"highest_filled": -7.37, "lowest_empty": -1.19}}, "dipole_e_Å": 0.01}, {"state": "the arriving gas", "is": "a molecule of C₅H₉NO", "lengths_Å": {"H141–N148": 1.02}, "stiff_vibrations_per_cm": [1363, 1412, 1581, 1624, 3352, 3684], "bonded_neighbours_Å": {"H141": "N148 1.02", "O142": "C143 1.24", "N148": "H156 1.00, H141 1.02, C146 1.34"}, "bader_charges_e": {"H141": 0.51, "O142": -1.21, "N148": -1.27}, "homo_lumo_gap_eV": {"r²SCAN+rVV10": 3.9, "HSE06-D3(BJ)": 4.72}}, {"state": "the adsorbed complex", "is": "a minimum off the path, the lowest that was found with the gas whole, which may lie at another site", "energy_eV": -2.55, "lengths_Å": {"H141–N148": 1.01, "O142–Al139": 1.8, "C143–Al139": 2.76}, "stiff_vibrations_per_cm": [1378, 1386, 1543, 1675, 3298, 3546], "bonded_neighbours_Å": {"Al139": "O126 1.73, O118 1.73, O130 1.74, O142 1.80", "H141": "N148 1.01", "O142": "C143 1.30, Al139 1.80", "C143": "O142 1.30, C145 1.38, C144 1.49", "N148": "H141 1.01, H156 1.03, C146 1.31"}, "bader_charges_e": {"Al139": 2.59, "H141": 0.47, "O142": -1.38, "C143": 0.75, "N148": -1.26, "sum over the atoms from the gas": -0.01}, "gap_eV": {"r²SCAN+rVV10": 3.69, "HSE06-D3(BJ)": 4.57}, "dipole_e_Å": 0.16, "other_bonds_since_the_reactants": "O80–Al136, O87–Al136 and O95–Al136 formed"}, {"state": "the path's start", "is": "a minimum", "energy_eV": -2.46, "lengths_Å": {"O142–Al139": 1.89, "H141–O126": 2.26, "H141–N148": 1.03, "O126–Al139": 1.73}, "other_bonds_since_the_reactants": "Al140–N148 formed"}, {"state": "the saddle", "is": "a saddle", "energy_eV": -2.13, "lengths_Å": {"O142–Al139": 1.84, "H141–O126": 1.3, "H141–N148": 1.26, "O126–Al139": 1.78}, "angles_deg": {"O126–Al139–O142": 93, "N148–H141–O126": 171, "Al139–O126–H141": 110}, "imaginary_wavenumber_per_cm": 961, "stiff_vibrations_per_cm": [1313, 1515, 1538, 1569, 3478], "bonded_neighbours_Å": {"O126": "Al139 1.78, Al112 1.84, Al105 1.97", "Al139": "O118 1.71, O130 1.72, O126 1.78, O142 1.84", "H141": "N148 1.26", "O142": "C143 1.27, Al139 1.84", "N148": "H156 1.02, H141 1.26, C146 1.41, Al140 2.01"}, "bader_charges_e": {"O126": -1.61, "Al139": 2.58, "H141": 0.55, "O142": -1.36, "N148": -1.35, "sum over the atoms from the gas": -0.12}, "gap_eV": {"r²SCAN+rVV10": 2.66, "HSE06-D3(BJ)": 3.77}, "dipole_e_Å": 0.58, "other_bonds_since_the_reactants": "Al140–N148 formed"}, {"state": "the path's end", "is": "a minimum", "energy_eV": -2.93, "lengths_Å": {"O142–Al139": 1.8, "H141–O126": 0.97, "H141–N148": 2.25, "O126–Al139": 1.84}, "stiff_vibrations_per_cm": [1378, 1393, 1531, 3474, 3681], "bonded_neighbours_Å": {"O126": "H141 0.97, Al139 1.84, Al112 1.88, Al105 2.00", "Al139": "O130 1.71, O118 1.71, O142 1.80, O126 1.84", "H141": "O126 0.97", "O142": "C143 1.31, Al139 1.80", "N148": "H156 1.02, C146 1.32, Al140 1.97"}, "bader_charges_e": {"O126": -1.52, "Al139": 2.58, "H141": 0.61, "O142": -1.4, "N148": -1.44, "sum over the atoms from the gas": -0.24}, "gap_eV": {"r²SCAN+rVV10": 3.61, "HSE06-D3(BJ)": 4.47}, "dipole_e_Å": 0.31, "other_bonds_since_the_reactants": "Al140–N148 formed"}]}, "structures": {"about": "Positions in Å of the reacting groups and the atoms that hold them, with the vacuum along +z. The minima and saddles are r²SCAN+rVV10's. The slab is periodic in its plane, so two bonded atoms may be printed a cell apart.", "the path's start": "Al105 9.87 6.74 11.43; Al112 7.21 6.22 11.72; O118 10.51 3.59 12.65; O126 8.72 5.81 12.55; O130 7.72 3.13 12.61; Al139 8.97 4.20 13.13; Al140 8.10 8.74 13.02; H141 8.85 6.94 14.50; O142 8.53 4.74 14.88; C143 7.34 4.80 15.30; C144 6.54 3.56 15.45; C145 6.68 6.04 15.63; C146 7.08 7.33 15.45; C147 6.17 8.47 15.76; N148 8.30 7.73 14.86; H149 5.84 3.62 16.28; H150 5.96 3.44 14.52; H151 7.19 2.69 15.54; H152 5.68 5.92 16.01; H153 6.72 9.30 16.21; H154 5.76 8.83 14.81; H155 5.35 8.17 16.41; H156 8.86 8.30 15.49", "the saddle": "Al105 9.88 6.76 11.41; Al112 7.18 6.23 11.69; O118 10.51 3.58 12.63; O126 8.68 5.84 12.67; O130 7.72 3.13 12.60; Al139 8.98 4.15 13.16; Al140 8.11 8.73 13.10; H141 8.51 6.58 13.73; O142 8.68 4.53 14.93; C143 7.54 4.58 15.48; C144 6.77 3.32 15.63; C145 6.91 5.80 15.87; C146 7.17 7.06 15.40; C147 6.17 8.14 15.60; N148 8.28 7.43 14.62; H149 6.05 3.37 16.45; H150 6.21 3.20 14.69; H151 7.43 2.46 15.72; H152 5.99 5.68 16.42; H153 6.66 9.05 15.98; H154 5.74 8.40 14.62; H155 5.36 7.85 16.27; H156 9.16 7.32 15.13", "the path's end": "Al105 9.90 6.77 11.32; Al112 7.15 6.25 11.66; O118 10.51 3.58 12.63; O126 8.72 5.77 12.58; O130 7.71 3.11 12.63; Al139 8.99 4.08 13.24; Al140 8.09 8.77 13.16; H141 8.85 6.33 13.36; O142 8.81 4.76 14.90; C143 7.76 4.82 15.67; C144 7.19 3.50 16.07; C145 7.12 5.99 16.05; C146 7.22 7.31 15.51; C147 5.97 8.14 15.56; N148 8.25 7.86 14.90; H149 6.38 3.59 16.79; H150 6.80 3.02 15.16; H151 7.98 2.86 16.46; H152 6.24 5.83 16.67; H153 6.21 9.20 15.59; H154 5.40 7.97 14.63; H155 5.34 7.87 16.41; H156 9.10 7.31 15.00"}, "run_times": ["search for a molecule's low forms with the learned potential OrbMol-v2 (16 atoms): 68 s on 8 vCPUs (Intel Xeon).", "search for the step's paths with the learned potential PET-MAD and D3(BJ) (156 atoms): 5,200 s on 16 vCPUs (AMD EPYC).", "r²SCAN+rVV10 relaxation, with the learned potential PET-MAD choosing the steps, 10 runs (140 to 156 atoms): 36 to 174 s each on 16 vCPUs (AMD EPYC, AMD EPYC 9755, Intel Xeon).", "r²SCAN+rVV10 single point, with a search for lower electronic states, 13 runs (140 to 156 atoms): 47 to 250 s each on 16 vCPUs (AMD EPYC, Intel Xeon).", "r²SCAN+rVV10 relaxation of a molecule in the DFT code, with the learned potential PET-MAD choosing the steps (16 atoms): 58 s on 8 vCPUs (AMD EPYC).", "r²SCAN+rVV10 single point of a molecule in the DFT code, with a search for lower electronic states, 2 runs (16 atoms): 53 to 67 s each on 8 vCPUs (AMD EPYC).", "r²SCAN+rVV10 search for saddles and their ends in the DFT code, with the learned potential PET-MAD choosing the steps (156 atoms): 2,309 s on 16 vCPUs (Intel Xeon).", "rev-vdW-DF2 single point of a molecule in the DFT code, with a search for lower electronic states, 2 runs (16 atoms): 33 to 46 s each on 8 vCPUs (AMD EPYC).", "RPBE single point of a molecule in the DFT code, with a search for lower electronic states, 2 runs (16 atoms): 18 to 22 s each on 8 vCPUs (AMD EPYC, Intel Xeon).", "HSE06-D3(BJ) single point of a molecule in the DFT code, with a search for lower electronic states (16 atoms): 154 s on 8 vCPUs (Intel Xeon).", "ωB97M-V single point of a molecule in the DFT code, with a search for lower electronic states (16 atoms): 369 s on 8 vCPUs (Intel Xeon).", "rev-vdW-DF2 single point, with a search for lower electronic states, 3 runs (140 to 156 atoms): 32 to 58 s each on 16 vCPUs (AMD EPYC).", "RPBE single point, with a search for lower electronic states, 3 runs (140 to 156 atoms): 20 to 44 s each on 16 vCPUs (AMD EPYC, Intel Xeon).", "HSE06-D3(BJ) single point, with a search for lower electronic states, 2 runs (140 atoms): 14 to 16 s each on one H200.", "ωB97M-V single point, with a search for lower electronic states, 2 runs (140 atoms): 20 s each on one H200.", "rev-vdW-DF2 single points on 3 structures in the DFT code, with a search for lower electronic states (156 atoms): 112 s on 16 vCPUs (AMD EPYC).", "RPBE single points on 3 structures in the DFT code, with a search for lower electronic states (156 atoms): 167 s on 16 vCPUs (Intel Xeon).", "HSE06-D3(BJ) single points on 3 structures in the DFT code, with a search for lower electronic states (156 atoms): 614 s on 16 vCPUs (AMD EPYC).", "ωB97M-V single points on 3 structures in the DFT code, with a search for lower electronic states (156 atoms): 3,317 s on 16 vCPUs (AMD EPYC 9755).", "r²SCAN+rVV10 force constants by finite differences in the DFT code, 4 runs (140 to 156 atoms): 232 to 642 s each on 16 vCPUs (AMD EPYC).", "r²SCAN+rVV10 force constants by finite differences in the DFT code (16 atoms): 285 s on 8 vCPUs (AMD EPYC).", "search for low forms with the learned potential PET-MAD and D3(BJ), 4 runs (142 to 156 atoms): 1,595 to 5,005 s each on 16 vCPUs (AMD EPYC, Intel Xeon).", "search for low forms with the learned potential PET-MAD and D3(BJ) (140 atoms): 2,277 s on 32 vCPUs (Intel Xeon).", "HSE06-D3(BJ) single point, with a search for lower electronic states (156 atoms): 16 s on one H100.", "ωB97M-V single point, with a search for lower electronic states (156 atoms): 43 s on one H100.", "r²SCAN+rVV10 relaxation of a molecule in the DFT code, with the learned potential OrbMol-v2 choosing the steps (16 atoms): 30 s on 16 vCPUs (AMD EPYC).", "HSE06-D3(BJ) single point of a molecule in the DFT code, with a search for lower electronic states (16 atoms): 19 s on one H200.", "ωB97M-V single point of a molecule in the DFT code, with a search for lower electronic states (16 atoms): 20 s on one H200."]}